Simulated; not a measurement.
{"material": "amorphous SiO₂/largely crystalline HfO₂ with an oxide layer of 75% Ge and 25% Th", "family": "dipole layers between amorphous silica and largely crystalline hafnia", "design": {"dopant": "Ge", "codopant": "Th", "share": 25}, "added_cations_1e14_per_cm2": {"Ge": 5.44, "Th": 1.81}, "method": "Learned potentials made this structure. NEP89 quenched the two films, and PET-MAD relaxed them, and then, with every mass set to 25 u, melted the middle of the stack at 5000 K, held it at 3200 K for 4.5 ps, cooled it to 1400 K in 9 ps and then to 100 K, and relaxed it. r²SCAN at 500 eV (PAW, Γ point, dipole correction) then relaxed it for up to 12 steps, towards 0.12 eV/Å. Atoms tagged 0 stayed where the potentials put them, and those tagged 2 moved as one body. The undoped stacks' and crystalline oxides' values were calculated beforehand in the DFT code, with the same PAW files. A threshold shift is the vacuum step of a blank, which is the same stack with a layer of HfO₂, less this stack's.", "check_against_measurements": "This method missed its check: for six elements, differences between mean shifts were 0.32 V off, where 0.25 was allowed and predicting no change gives 0.44. That supports a large change's direction, and not its size. The other quantities are unchecked. No measured shift was compared for Ge. No measured shift was compared for Th.", "limits": "There is no silicon channel, gate metal or fixed charge, and the layer was put at the interface by hand. The potentials have no explicit long-range electrostatics. PET-MAD's energies favour large dipoles more than r²SCAN's do, so it probably exaggerates differences between layers. The slab's free faces can set its gap. The melt's height is fixed by an assumed volume for each oxide, which the added thickness mostly repeats.", "note": "This is one small glass. Its step scatters from glass to glass by 0.6 to 1.2 V, depending on the layer, so only the mean of many is a prediction. A state's shares are as the DFT code divides it among the atoms, and another division would give other shares.", "zero_of_the_shifts": "The blank only adds HfO₂ to HfO₂, which should shift nothing, yet its vacuum step lies 0.26 ± 0.05 V from that of the stack with no layer, for an unknown cause. So the zero of these shifts is unsure by about that much, and those from the blank were mostly more negative than the measured ones. This layer's mean shift is negative from the blank and positive from the stack with no layer, so the calculation doesn't show which way it moves a threshold.", "threshold_shift_of_all_cells_V": {"mean": -0.106, "standard_error": 0.07, "cells": 124, "mean_from_the_stack_with_no_layer": 0.166}, "r2SCAN": {"vacuum_step_hafnia_less_silica_eV": -0.952, "slab_gap_eV": 4.28, "highest_filled_state_shares": {"O": 0.96, "Si": 0.0, "Hf": 0.02, "Ge": 0.02, "Th": 0.0}, "lowest_empty_state_shares": {"O": 0.53, "Si": 0.3, "Hf": 0.13, "Ge": 0.03, "Th": 0.01}, "threshold_shift_V": -0.738, "largest_force_left_eV_per_angstrom": 0.073, "dopants": {"Ge": {"effective_coordination_number": 3.97, "oxygen_bond_angstrom": 1.751, "share_of_its_oxygens_on_Si": 0.27, "share_of_its_oxygens_on_Hf": 0.45}, "Th": {"effective_coordination_number": 5.4, "oxygen_bond_angstrom": 2.335, "share_of_its_oxygens_on_Si": 0.25, "share_of_its_oxygens_on_Hf": 0.5}}, "Si_O_Si_bridges": 42, "oxygens_on_one_Si": 13, "O_O_bonds": 0}, "structure_from_the_learned_potentials": {"cell_angstrom": [10.5, 10.5, 29.0], "elements": "O O O O O O O O O Si O O Si Si O Si Si Si O O O O O O O Si O O O O O Si O O O O O O O O O O Si Si Si O Si O O O Si O O O Si Si O O Si Si Si O Si O Si Si O O Si O Si Si O Hf O O O O O O O Hf Hf O O O Hf Hf O Hf O O O Hf Hf O Hf O O O Hf O O O O O O Hf O O O O Hf O O Hf O Hf Hf O O O O Hf O Hf O O O O O Hf O Hf Hf O Hf Hf O Hf O Hf O O O O O Ge O Ge O O Ge Th O O O Ge O Th O Ge O O O O Ge O", "tags": "100100010010101110101101110110001101111000110010000000101110111110110000222121121221112121122211111112121211212221111122122112111222221221222122111111111111111111111111", "positions_angstrom": [[2.716, 2.61, 10.063], [7.977, 2.748, 6.73], [0.426, 9.484, 7.312], [2.952, 9.474, 12.226], [2.584, 2.646, 5.602], [4.185, 0.449, 6.063], [9.515, 9.741, 5.125], [1.862, 5.726, 9.869], [2.039, 4.202, 7.628], [7.746, 1.691, 7.925], [0.354, 9.028, 11.849], [6.371, 1.012, 7.468], [2.542, 1.147, 9.34], [0.568, 9.525, 5.686], [7.383, 7.915, 14.439], [5.352, 5.338, 9.516], [2.597, 5.546, 11.318], [9.56, 9.828, 8.1], [6.335, 0.034, 10.238], [1.297, 8.131, 5.188], [8.498, 6.027, 10.076], [4.0, 0.53, 9.458], [8.597, 4.931, 5.488], [8.173, 8.256, 11.378], [7.639, 2.166, 9.471], [3.943, 2.951, 11.084], [0.085, 3.268, 6.1], [7.061, 6.225, 12.5], [6.036, 6.607, 10.238], [8.351, 9.051, 7.344], [9.152, 0.88, 7.93], [5.559, 10.349, 6.721], [5.36, 2.569, 10.446], [0.072, 6.757, 14.355], [2.138, 6.81, 7.364], [1.555, 0.247, 10.256], [9.65, 9.296, 9.581], [7.473, 2.391, 16.877], [3.761, 2.345, 12.548], [9.245, 4.48, 8.072], [2.243, 1.184, 7.754], [7.773, 6.522, 7.439], [7.482, 6.821, 11.069], [4.001, 8.316, 11.825], [9.147, 3.828, 6.564], [1.614, 5.299, 5.305], [6.253, 7.199, 13.567], [8.038, 7.598, 5.102], [1.598, 0.23, 5.352], [6.657, 4.666, 8.699], [1.607, 3.85, 6.11], [4.051, 5.562, 8.622], [10.165, 6.702, 6.468], [6.602, 9.758, 5.581], [6.661, 1.603, 10.638], [1.216, 6.734, 6.029], [1.359, 0.875, 12.839], [5.31, 8.27, 12.758], [5.059, 9.846, 9.484], [2.69, 1.112, 6.185], [5.784, 5.685, 18.579], [3.218, 6.918, 11.837], [9.395, 9.324, 11.166], [4.455, 8.623, 10.308], [1.542, 10.147, 11.795], [8.066, 5.465, 8.62], [4.126, 4.647, 10.93], [9.06, 0.314, 11.65], [8.619, 6.443, 6.066], [5.19, 9.317, 7.953], [2.451, 5.576, 8.376], [8.099, 9.102, 5.732], [5.549, 3.926, 22.08], [4.079, 7.426, 23.467], [2.783, 2.179, 23.842], [1.994, 5.668, 20.182], [5.226, 9.176, 23.893], [6.882, 5.706, 20.274], [0.612, 5.703, 16.559], [8.078, 3.927, 21.89], [6.585, 0.514, 18.365], [6.665, 5.676, 22.371], [1.415, 2.179, 22.368], [9.415, 2.187, 19.758], [9.556, 5.676, 20.136], [4.041, 10.385, 17.715], [1.416, 9.178, 22.365], [0.525, 5.689, 18.607], [10.477, 2.176, 23.894], [2.981, 0.383, 19.598], [0.296, 8.597, 16.319], [2.784, 9.181, 23.84], [2.782, 5.682, 23.841], [4.079, 0.426, 23.47], [8.272, 4.038, 19.846], [1.67, 2.083, 20.226], [2.96, 3.714, 19.811], [1.453, 0.456, 18.192], [9.48, 4.194, 18.152], [4.165, 2.014, 19.615], [7.753, 0.411, 16.275], [2.829, 7.428, 21.883], [4.785, 6.986, 19.107], [5.224, 5.675, 23.893], [7.687, 9.061, 17.035], [8.033, 5.679, 23.847], [6.943, 2.313, 20.199], [5.759, 2.61, 18.389], [0.299, 3.928, 22.081], [6.933, 9.053, 20.108], [0.3, 7.428, 22.08], [10.477, 9.178, 23.893], [9.33, 7.427, 23.473], [4.213, 9.278, 19.848], [5.926, 0.305, 15.603], [5.677, 8.988, 18.293], [1.642, 9.219, 20.17], [0.317, 9.178, 18.388], [4.078, 3.925, 23.471], [8.079, 0.428, 21.888], [9.425, 9.236, 19.866], [8.035, 2.18, 23.848], [8.08, 7.426, 21.889], [0.296, 2.14, 18.282], [9.658, 7.31, 18.243], [6.666, 2.178, 22.373], [1.965, 3.054, 14.623], [9.404, 0.418, 17.903], [6.927, 4.341, 18.273], [2.829, 0.428, 21.884], [5.551, 0.428, 22.081], [9.332, 0.426, 23.471], [0.3, 0.428, 22.077], [1.414, 5.679, 22.367], [3.037, 7.586, 19.831], [5.226, 2.177, 23.897], [6.667, 9.177, 22.37], [8.185, 0.432, 19.677], [5.553, 7.427, 22.08], [9.329, 3.927, 23.474], [8.034, 9.18, 23.846], [8.27, 7.39, 19.778], [2.826, 3.928, 21.886], [10.476, 5.678, 23.895], [2.834, 6.918, 15.333], [9.531, 2.891, 13.143], [7.006, 6.923, 18.157], [4.489, 6.724, 15.945], [8.548, 4.896, 15.502], [8.699, 3.608, 16.635], [1.721, 4.764, 12.355], [4.745, 4.418, 19.224], [1.16, 7.173, 15.691], [8.589, 7.223, 16.092], [10.178, 2.67, 16.307], [7.085, 1.844, 12.172], [5.042, 5.504, 17.035], [4.376, 0.785, 16.213], [4.547, 2.404, 16.836], [0.287, 4.352, 14.195], [8.547, 0.602, 14.477], [8.623, 1.426, 12.956], [3.258, 0.571, 14.885], [5.292, 6.262, 14.45], [1.715, 7.474, 18.321], [1.564, 3.836, 18.367], [2.602, 1.728, 13.761], [4.982, 8.241, 16.585]]}, "structure_after_r2SCAN": {"cell_angstrom": [10.5, 10.5, 29.0], "elements": "O O O O O O O O O Si O O Si Si O Si Si Si O O O O O O O Si O O O O O Si O O O O O O O O O O Si Si Si O Si O O O Si O O O Si Si O O Si Si Si O Si O Si Si O O Si O Si Si O Hf O O O O O O O Hf Hf O O O Hf Hf O Hf O O O Hf Hf O Hf O O O Hf O O O O O O Hf O O O O Hf O O Hf O Hf Hf O O O O Hf O Hf O O O O O Hf O Hf Hf O Hf Hf O Hf O Hf O O O O O Ge O Ge O O Ge Th O O O Ge O Th O Ge O O O O Ge O", "tags": "100100010010101110101101110110001101111000110010000000101110111110110000222121121221112121122211111112121211212221111122122112111222221221222122111111111111111111111111", "positions_angstrom": [[2.7, 2.604, 10.046], [7.977, 2.748, 6.73], [0.426, 9.484, 7.312], [2.924, 9.464, 12.176], [2.584, 2.646, 5.602], [4.185, 0.449, 6.063], [9.515, 9.741, 5.125], [1.848, 5.724, 9.858], [2.039, 4.202, 7.628], [7.746, 1.691, 7.925], [0.318, 9.034, 11.85], [6.371, 1.012, 7.468], [2.519, 1.137, 9.341], [0.568, 9.525, 5.686], [7.338, 7.919, 14.392], [5.346, 5.318, 9.519], [2.593, 5.523, 11.297], [9.56, 9.828, 8.1], [6.311, 0.026, 10.219], [1.297, 8.131, 5.188], [8.501, 6.019, 10.074], [3.966, 0.502, 9.478], [8.597, 4.931, 5.488], [8.148, 8.254, 11.359], [7.632, 2.166, 9.465], [3.933, 2.939, 11.057], [0.085, 3.268, 6.1], [7.064, 6.205, 12.479], [6.028, 6.592, 10.236], [8.351, 9.051, 7.344], [9.152, 0.88, 7.93], [5.559, 10.349, 6.721], [5.342, 2.573, 10.391], [0.058, 6.685, 14.214], [2.138, 6.81, 7.364], [1.508, 0.239, 10.229], [9.641, 9.265, 9.567], [7.461, 2.321, 16.785], [3.773, 2.314, 12.513], [9.245, 4.48, 8.072], [2.243, 1.184, 7.754], [7.773, 6.522, 7.439], [7.475, 6.813, 11.054], [3.965, 8.296, 11.797], [9.147, 3.828, 6.564], [1.614, 5.299, 5.305], [6.226, 7.177, 13.523], [8.038, 7.598, 5.102], [1.598, 0.23, 5.352], [6.657, 4.666, 8.699], [1.607, 3.85, 6.11], [4.051, 5.562, 8.622], [10.165, 6.702, 6.468], [6.602, 9.758, 5.581], [6.631, 1.597, 10.611], [1.216, 6.734, 6.029], [1.337, 0.883, 12.797], [5.281, 8.242, 12.718], [5.033, 9.826, 9.486], [2.69, 1.112, 6.185], [5.767, 5.617, 18.476], [3.178, 6.898, 11.837], [9.368, 9.32, 11.148], [4.434, 8.582, 10.281], [1.51, 10.145, 11.77], [8.066, 5.465, 8.62], [4.124, 4.638, 10.91], [9.02, 0.32, 11.578], [8.619, 6.443, 6.066], [5.19, 9.317, 7.953], [2.451, 5.576, 8.376], [8.099, 9.102, 5.732], [5.547, 3.856, 21.949], [4.078, 7.357, 23.336], [2.782, 2.11, 23.711], [1.98, 5.602, 20.052], [5.224, 9.106, 23.762], [6.861, 5.639, 20.142], [0.597, 5.661, 16.432], [8.077, 3.858, 21.759], [6.567, 0.456, 18.255], [6.664, 5.606, 22.24], [1.413, 2.11, 22.236], [9.406, 2.143, 19.607], [9.543, 5.608, 20.024], [4.024, 10.319, 17.607], [1.414, 9.108, 22.234], [0.516, 5.628, 18.481], [10.475, 2.106, 23.763], [2.968, 0.317, 19.466], [0.263, 8.538, 16.201], [2.783, 9.111, 23.709], [2.781, 5.612, 23.71], [4.077, 0.356, 23.339], [8.261, 3.976, 19.715], [1.651, 2.016, 20.092], [2.935, 3.646, 19.683], [1.436, 0.39, 18.057], [9.443, 4.174, 18.01], [4.138, 1.951, 19.484], [7.737, 0.343, 16.185], [2.827, 7.358, 21.752], [4.786, 6.93, 19.006], [5.222, 5.606, 23.762], [7.667, 8.999, 16.98], [8.032, 5.609, 23.715], [6.936, 2.252, 20.069], [5.735, 2.548, 18.273], [0.297, 3.859, 21.95], [6.923, 8.988, 19.987], [0.298, 7.359, 21.949], [10.476, 9.108, 23.762], [9.328, 7.358, 23.342], [4.191, 9.214, 19.745], [5.916, 0.229, 15.513], [5.654, 8.935, 18.183], [1.625, 9.148, 20.035], [0.31, 9.116, 18.264], [4.076, 3.856, 23.34], [8.078, 0.358, 21.757], [9.41, 9.177, 19.732], [8.034, 2.11, 23.716], [8.079, 7.357, 21.757], [0.281, 2.067, 18.132], [9.642, 7.247, 18.133], [6.665, 2.108, 22.242], [1.984, 3.033, 14.594], [9.384, 0.364, 17.778], [6.899, 4.282, 18.144], [2.827, 0.358, 21.753], [5.549, 0.358, 21.95], [9.33, 0.357, 23.34], [0.299, 0.358, 21.946], [1.413, 5.61, 22.236], [3.026, 7.521, 19.705], [5.224, 2.107, 23.766], [6.665, 9.108, 22.239], [8.172, 0.37, 19.547], [5.551, 7.357, 21.948], [9.327, 3.857, 23.343], [8.033, 9.11, 23.714], [8.254, 7.331, 19.656], [2.825, 3.858, 21.755], [10.475, 5.608, 23.764], [2.811, 6.903, 15.212], [9.504, 2.878, 13.039], [7.002, 6.835, 18.032], [4.45, 6.663, 15.854], [8.516, 4.84, 15.383], [8.668, 3.55, 16.514], [1.744, 4.679, 12.302], [4.726, 4.352, 19.124], [1.128, 7.132, 15.551], [8.533, 7.147, 16.024], [10.152, 2.624, 16.179], [7.042, 1.84, 12.144], [4.984, 5.44, 16.946], [4.366, 0.716, 16.109], [4.536, 2.338, 16.716], [0.287, 4.31, 14.119], [8.539, 0.573, 14.395], [8.595, 1.423, 12.893], [3.237, 0.504, 14.794], [5.282, 6.2, 14.377], [1.704, 7.405, 18.192], [1.535, 3.777, 18.237], [2.598, 1.712, 13.716], [4.97, 8.175, 16.48]]}, "run_times": ["melt and quench of 2 cells with the learned potential PET-MAD, 64 runs (168 atoms): 2,076 to 5,942 s each on 4 vCPUs (AMD EPYC, Intel Xeon).", "r²SCAN relaxation, 127 runs (168 atoms): 163 to 1,431 s each on 16 vCPUs (AMD EPYC, Intel Xeon).", "HSE06 single point, 4 runs (168 atoms): 518 to 877 s each on 16 vCPUs (AMD EPYC, Intel Xeon)."]}